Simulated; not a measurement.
{"property": "migration barrier of a dopant or an impurity", "host": "GaN", "host_structure": "wurtzite", "guest": "As", "defect": "interstitial As", "charge": -1, "unpaired_electrons": 0, "choice_of_charge": "A rough first look in r²SCAN tried the charges +5, +3, +1 and −1. This one was taken as the lowest of those over part of the gap. It needn't be the stable one at a given Fermi level.", "definition": "The highest point of the lowest path that was found on which the guest can travel without end in at least one direction, counted from the defect's lowest form (a form is a relaxed local minimum), at a fixed charge and spin. As for diffusion in equilibrium, the path needn't pass through that form, though a guest that starts there has to get out of it first. The guest may take a host atom's site while that atom stays beside it (within 3.3 Å for the lowest form, unless the path has a lower one, and about 4.7 Å on the way, or 0.3 Å more in the larger cell). It leaves out the energy to form the defect, and any trapping at others.", "method": "Plane-wave PAW DFT in our DFT code, on the host's r²SCAN lattice, with the supercell fixed and all atoms free. Forms were relaxed from many starts and joined by climbing-image elastic bands, in r²SCAN at 420 eV, in 96 sites with one mean-value k-point. The search then went on from its low forms and hops in 300 sites with one mean-value k-point. In all it took 184 relaxations and 145 bands in r²SCAN. r²SCAN's barrier is from single points on the deciding structures, at 520 eV with 2×2×2 k-points. HSE06's adds to each of those the change from r²SCAN to HSE06 in the 96-site cell, where both relaxed the forms and the bands. HSE06 had no search of its own. The barrier has no spin polarisation. Single points at 420 eV, with the searches' k-points, then tested the lowest form and the highest saddle against r²SCAN's triplet and, if that lay under 2.5 eV above, against a start with opposite spins. Warnings about magnetism can come from those. A charged cell has a uniform background, and no correction, which would nearly cancel in a barrier. There is no zero-point, thermal, spin–orbit or added dispersion term.", "known_errors": "Against measured barriers of interstitials, r²SCAN missed 13 in covalent semiconductors, mostly silicon, by 0.11 eV on average (at worst 0.75 too low); 5 of H, Li and He in TiO₂, SnO₂ and In₂O₃ by 0.42 eV on average (at worst 1.15 too low); and 10 loosely measured ones, most in nitrides, by 0.43 eV on average (at worst 1.15 too low). HSE06 did about as well. None was of a halogen or in HfO₂, ZrO₂ or Al₂O₃, and a measured barrier can include trapping or be along a harder direction. The search can miss a lower form or path. A second one, with other random starts and twice the effort, moved 3 of 97 barriers by over 0.1 eV. VASP, on the same structures, came within 0.02 eV of 18 r²SCAN barriers of closed-shell defects in hosts with a gap, on average, and 0.11 at worst.", "doubts": ["Some of these results are doubtful; see the notes after them."], "migration_barrier_eV": {"r2SCAN": 1.74, "HSE06": 1.95}, "r2SCAN_barrier_is_for_travel": "within the (0 0 1) plane", "directions": {"about": "These are r²SCAN's as relaxed, and those by extent count from form A. Directions and planes are in the conventional cell, and stand for their equivalents, which together may span more dimensions than one path does. All but the lowest had a lighter search, and so are upper bounds.", "r2SCAN_barriers_by_extent_of_travel_eV": {"within the (0 0 1) plane": 1.72, "in all three dimensions": 2.03}, "if_it_never_rests_on_a_host_site": {"r2SCAN_barrier_eV": 2.44, "from_a_form_whose_r2SCAN_energy_is_eV": 1.06, "which_is": "As 0.8 Å from a site of N, with a displaced N atom 1.8 Å from it. Nearest to the guest are 1 N at 1.81 Å and 2 Ga at 2.20 to 2.21 Å."}}, "path": {"about": "Structures and energies here are r²SCAN's as relaxed, before the final single points, and energies count from form A. A letter stands for all of a form's copies by symmetry, and a hop may be taken either way. Up to five of the lowest forms are listed, with those on the path. Other atoms than those named may lie well off their sites.", "forms": {"A": {"r2SCAN_energy_eV": 0.0, "is": "As on a site of N, with a displaced N atom 3.3 Å from it. Nearest to the guest are 4 Ga at 2.25 to 2.26 Å."}, "B": {"r2SCAN_energy_eV": 0.01, "is": "As on a site of N, with a displaced N atom 3.3 Å from it. Nearest to the guest are 4 Ga at 2.26 Å."}, "C": {"r2SCAN_energy_eV": 0.31, "is": "As on a site of N, with a displaced N atom 3.3 Å from it. Nearest to the guest are 4 Ga at 2.25 Å."}, "D": {"r2SCAN_energy_eV": 0.58, "is": "As 0.5 Å from a site of N, with a displaced N atom 1.8 Å from it. Nearest to the guest are 1 N at 1.84 Å and 2 Ga at 2.21 Å."}, "E": {"r2SCAN_energy_eV": 0.92, "is": "As on a site of N, with a displaced N atom 1.8 Å from it. Nearest to the guest are 1 N at 1.81 Å and 2 Ga at 2.25 Å."}, "F": {"r2SCAN_energy_eV": 1.06, "is": "As 0.8 Å from a site of N, with a displaced N atom 1.8 Å from it. Nearest to the guest are 1 N at 1.81 Å and 2 Ga at 2.20 to 2.21 Å."}}, "hops": [{"hop": 1, "between": ["C", "A"], "largest_moves": "N by 1.2 Å", "r2SCAN_energies_along_it_eV": [0.3, 0.59, 1.01, 0.8, 0.24, 0.0]}, {"hop": 2, "between": ["F", "C"], "largest_moves": "N by 2.6 Å and As by 0.8 Å", "r2SCAN_energies_along_it_eV": [1.08, 1.24, 1.7, 0.75, 0.57, 0.31, 0.3]}, {"hop": 3, "between": ["D", "F"], "largest_moves": "As by 2.1 Å, N by 1.2 Å and N by 1.1 Å", "r2SCAN_energies_along_it_eV": [0.57, 1.05, 1.25, 1.53, 1.72, 1.4, 1.06], "is_the_highest": true}, {"hop": 4, "between": ["D", "D"], "largest_moves": "As by 2.4 Å, N by 1.3 Å and N by 1.3 Å", "r2SCAN_energies_along_it_eV": [0.59, 1.12, 1.41, 1.72, 1.4, 1.1, 0.57]}], "a_sequence_of_hops_that_repeats": [1, 2, 3, 4, 3, 2, 1], "at_the_highest_saddle": "Nearest to the guest are 2 N at 2.14 to 2.16 Å, 1 Ga at 2.14 Å and 4 Ga at 2.43 to 2.53 Å."}, "r2SCAN_as_relaxed_by_sites_in_the_supercell_eV": {"96": 1.8, "300": 1.72, "96, for the larger cell's form and saddle": 1.91}, "structures": {"about": "The cells are the host's r²SCAN ones. The atoms are those within 4.5 Å of the guest, in Å from it, as r²SCAN relaxed them. The saddle needn't lie beside the lowest form.", "space_group": "P6_3mc (186)", "conventional_cell_ang": [[3.183, 0.0, 0.0], [-1.591, 2.757, 0.0], [0.0, 0.0, 5.183]], "supercell_ang": [[0.0, 0.0, 15.55], [15.915, 0.0, 0.0], [-7.957, 13.783, 0.0]], "lowest_form": ["As 0.00 0.00 0.00", "Ga -1.84 -1.06 0.74", "Ga 0.04 2.11 0.81", "Ga 1.84 -1.02 0.81", "Ga 0.30 0.17 -2.23", "N -2.04 -1.18 -2.16", "Ga 0.02 0.01 3.26", "N 1.67 -2.81 0.09", "N -1.60 2.85 0.09", "N -1.61 -0.93 2.71", "N -1.09 -0.63 -3.04", "N 3.32 0.02 0.10", "N 1.68 2.86 0.10", "N 0.13 2.05 -2.62", "N 1.85 -0.91 -2.62", "N -3.33 0.05 0.20", "N -1.62 -2.91 0.20", "N 0.04 1.91 2.75", "N 1.68 -0.92 2.75", "Ga -1.52 2.75 -1.87", "Ga 1.62 -2.70 -1.87", "Ga -3.16 1.88 0.77", "Ga 0.05 -3.67 0.77", "Ga -3.33 0.03 -1.76", "Ga -1.64 -2.90 -1.76", "Ga 3.23 1.86 0.73", "Ga 1.68 2.85 -1.86", "Ga 3.31 0.03 -1.86", "N -3.14 1.84 -2.48", "N 0.02 -3.64 -2.48"], "highest_saddle": ["As 0.00 0.00 0.00", "N 1.05 1.86 -0.08", "Ga -1.60 0.88 1.12", "N -1.11 -1.85 -0.07", "Ga 2.24 0.56 0.76", "Ga 0.61 -2.25 0.76", "Ga 0.55 1.53 -1.93", "Ga -1.07 -1.27 -1.92", "N 2.32 -1.37 0.10", "N -1.13 0.63 -2.59", "Ga 2.12 -1.25 -1.83", "N -1.22 0.67 2.94", "N 2.15 0.57 -2.54", "N -2.94 1.67 0.11", "N 0.55 -2.18 -2.54", "N 2.12 0.60 2.72", "N 0.52 -2.17 2.72", "Ga 0.57 3.44 0.75", "Ga -2.68 1.52 -1.85", "Ga -2.72 -2.25 0.75", "Ga 0.51 1.52 3.33", "Ga -1.09 -1.25 3.33", "N 3.82 1.51 0.11", "Ga 2.12 -1.25 3.32", "N 0.58 -4.09 0.11", "N 0.50 3.39 -2.54", "N -2.71 -2.17 -2.53", "N 0.50 3.37 2.71", "N -2.69 -2.15 2.71", "Ga 3.69 1.51 -1.83", "N -1.09 4.27 0.12", "Ga 0.52 -3.99 -1.83", "N -4.27 -1.23 0.12", "Ga -2.74 3.47 0.77", "Ga 3.83 -2.24 0.76"]}, "notes_on_the_results": {"doubts": ["In r²SCAN a form with the displaced host atom further from the guest, or the host further rearranged, lies up to 0.3 eV below the lowest compact form. It isn't the zero here, so the barrier may be too low by that much, or the defect may break up before it travels."]}, "warnings_in_any_run_including_those_set_aside": {"cutoff_below_recommended": "The cutoff of 420 eV is below the recommended 500 eV.", "neb_end_point": "The first end point is at least 0.066 eV higher than another geometry on the same side of the energy maximum, so the barrier from this end point is underestimated.", "barrier_in_doubt": "The path is highest at an end point, so it has no barrier, to the accuracy of force_tolerance.", "lost_moment": "An atom or the cell lost its initial magnetic moment."}, "run_times": ["a first look at one charge, with several r²SCAN relaxations side by side, in our DFT code (97 atoms): 248 s on 16 vCPUs (AMD EPYC).", "a stretch of the search, which is many r²SCAN relaxations and elastic bands, in our DFT code, 7 runs (97 to 301 atoms): 3,579 to 8,129 s each on 16 vCPUs (AMD EPYC).", "r²SCAN single point, in our DFT code, 2 runs (97 atoms): 23 to 24 s each on 16 vCPUs (AMD EPYC).", "r²SCAN single point, at the higher cutoff and on the finer mesh, in our DFT code, 3 runs (301 atoms): 407 to 526 s each on 16 vCPUs (AMD EPYC).", "relaxations in r²SCAN and then in HSE06, in our DFT code (97 atoms): 114 s on 16 vCPUs (AMD EPYC).", "elastic bands in r²SCAN and then in HSE06, with their ends' relaxations, in our DFT code, 2 runs (97 atoms): 828 to 981 s each on 16 vCPUs (AMD EPYC).", "HSE06 single point, in our DFT code (97 atoms): 66 s on 16 vCPUs (AMD EPYC).", "r²SCAN single points that test a closed shell against spin-polarised states, in our DFT code (301 atoms): 915 s on 16 vCPUs (AMD EPYC).", "r²SCAN and HSE06 single points that test a closed shell against spin-polarised states, in our DFT code, 2 runs (97 atoms): 430 to 460 s each on 16 vCPUs (AMD EPYC)."]}